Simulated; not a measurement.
{"formula": "AsS2", "space_group": "P-1", "property": "dielectric response", "method": {"name": "r²SCAN perturbation theory for the field, and r²SCAN+rVV10 finite displacements for the vibrations, at 0 K", "program": "dft", "known_error": "In our tests against measurements, in r²SCAN, electronic permittivities of main-group and closed-shell compounds were typically 4% too high (65 crystals), and static ones under 20 were 4% off (85, mostly measured at room temperature)."}, "notes": ["The indices and the reflectance, at normal incidence, hold well below the gap and above the vibrations, and the polarisability is by Clausius and Mossotti's relation. A single permittivity is a mean over directions, and the single index and the reflectance follow from the mean electronic permittivity. The principal indices are listed lowest first, and the birefringence is their spread.", "Tensors have x along a and y in the plane of a and b, and a Born tensor is that of the atom at its site's listed position, with a row for each direction of the field. An element's sites are numbered in the structure's order.", "The listed frequencies are harmonic, at Γ and transverse, with each degenerate set given once. Stability away from Γ wasn't calculated.", "The remaining notes are on the crystal's structure and ground state.", "The gap in r²SCAN+rVV10 is typically 20 to 30% too narrow, by our tests."], "caution": "The crystal's structure or ground state is in some doubt; see the notes after the results.", "values": {"static_permittivity": 18.7, "electronic_permittivity": 7.91, "ionic_permittivity": 10.8, "refractive_index": 2.81, "principal_refractive_indices": [2.214, 3.012, 3.121], "birefringence": 0.908, "reflectance_below_the_gap": 0.226, "electronic_polarisability_Å3_per_formula_unit": 12.1, "static_permittivity_tensor": [[34.6, -1.49, -0.9], [-1.49, 7.56, 4.69], [-0.9, 4.69, 14.0]], "electronic_permittivity_tensor": [[9.67, -0.13, 0.27], [-0.13, 5.59, 1.55], [0.27, 1.55, 8.46]], "born_charges_e": [{"site": "As", "mean": 3.18, "tensor": [[4.77, 0.27, 0.15], [-0.06, 1.73, 1.14], [0.11, 1.76, 3.04]]}, {"site": "S1", "mean": -1.68, "tensor": [[-2.15, 0.34, 0.08], [0.22, -0.7, -0.72], [0.19, -0.31, -2.18]]}, {"site": "S2", "mean": -1.5, "tensor": [[-2.62, -0.61, -0.23], [-0.16, -1.03, -0.42], [-0.3, -1.46, -0.85]]}], "infrared_active_frequencies_cm-1": [109, 138, 185, 228, 274, 388], "permittivity_that_each_adds": [6.73, 1.03, 0.43, 1.84, 0.67, 0.1], "other_optical_frequencies_cm-1": [72, 91, 160, 178, 201, 295, 312, 385, 482], "highest_polar_longitudinal_frequency_cm-1": 398}, "structure": {"cell": {"a": 3.878, "b": 5.65, "c": 7.351, "alpha": 68.69, "beta": 75.16, "gamma": 83.05}, "sites": [["As", "2i", 0.2328, 0.427, 0.2235], ["S", "2i", 0.2674, 0.7641, 0.9393], ["S", "2i", 0.4727, 0.3548, 0.6394]], "relaxed_in": "r²SCAN+rVV10", "starting_structure": "a calculated one from the Alexandria database"}, "ground_state": {"method": "r²SCAN+rVV10", "program": "dft", "energy_above_hull_meV_per_atom": 78, "magnetic_order": "none"}, "notes_on_the_results": {"notes": ["Of the 10.8 that the ions add to the mean permittivity, 6.73 comes from the vibration at 109 cm⁻¹ (kinetic energy 71% S and 29% As), 1.84 from that at 228 cm⁻¹ (76% S and 24% As) and 1.03 from that at 138 cm⁻¹ (84% S and 16% As). The polar vibrations' mean frequency, weighted by what each adds and taken over inverse squares, is 127 cm⁻¹.", "The lowest optical vibration's kinetic energy is 67% As and 33% S, and the highest one's 100% S.", "The structure's symmetry forbids piezoelectricity.", "The remaining notes are on the crystal's structure and ground state.", "Another structure of this formula, one from OQMD in space group C2, whose strongest bonds, judged by their lengths, form layers, lies 62 meV per atom below the crystal.", "Another structure of this formula, one from the Materials Project in space group P2_1, lies 59 meV per atom below the crystal."]}, "run_times": {"this_property": ["r²SCAN+rVV10 finite-difference Γ-point phonons with their ground state (6 atoms, 120 k-points): 49 s on 16 vCPUs (AMD EPYC).", "r²SCAN DFPT permittivity and Born charges with their ground state (6 atoms, 120 k-points, further k-points of its own for the field's response): 17 s on 16 vCPUs (AMD EPYC).", "Together these used 18 vCPU-minutes."]}}